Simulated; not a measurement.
{"formula": "FeRhSb4", "space_group": "P-1", "property": "orbital make-up of the electronic states", "method": {"name": "r²SCAN, with Löwdin's projections of the states", "program": "our DFT code", "known_error": "In our tests on 61 crystals, our DFT code and VASP agreed within 0.05 eV on a centre and 1 point on a share nine times in ten, but another choice of orbitals often changes a share by 10 to 60% of itself, and typically moves a centre by 0.1 eV, or by 0.3 for an early metal's d and 0.7 for a metal's p."}, "notes": ["Our DFT code projects the states on free atoms' orbitals, made orthogonal by Löwdin's method, and our own script averages over energy, so counts and shares are approximate.", "A shell's centre is the mean energy of the middle 80% of its filled states, over all its element's atoms, and its marks are the means around their 10% and 90% points. Its count includes its share of the bonds, so a formally empty shell has one too.", "Energies are from the Fermi level, and states are counted down to −12 eV, or −17 for Sb 5s and Sb 5p. A shell may have gaps between its marks, so its centre is a mean and needn't be a level. Weight in a distant band can pull a mark far out, and the centre too.", "Densities of states are of both spins, and are converged to about 5%, except beside narrow peaks and in dips. Those at the Fermi level are averaged over about 0.1 eV, so beside a steep edge they take in its tail.", "The rest of the states lies in shells that aren't named, such as most elements' outer s, or in no orbital, as between the atoms. Most metals' empty p shells aren't projected on, so their neighbours' counts and shares take in part of that weight.", "These states are calculated without spin–orbit coupling, which would split Sb 5p.", "The remaining notes are on the crystal's structure and ground state.", "r²SCAN puts the magnetic metals Cr, Fe and Co too low in energy beside many of their compounds, so one that has been made can seem unstable, most of all where that element is among its competing phases.", "r²SCAN can give a metal moments that are too large, or that the real one lacks, and can choose the wrong order."], "values": {"filled_shells": {"Fe 3d": {"electrons_per_atom": 6.9, "centre_eV": -2.26, "lower_mark_eV": -3.9, "upper_mark_eV": -0.6}, "Rh 4d": {"electrons_per_atom": 8.4, "centre_eV": -2.94, "lower_mark_eV": -5.0, "upper_mark_eV": -1.4}, "Sb 5s": {"electrons_per_atom": 1.7, "centre_eV": -9.48, "lower_mark_eV": -11.5, "upper_mark_eV": -5.1}, "Sb 5p": {"electrons_per_atom": 3.3, "centre_eV": -3.26, "lower_mark_eV": -6.8, "upper_mark_eV": -1.0}}, "states_at_the_fermi_level_per_eV_per_atom": 0.45, "mean_states_per_eV_per_atom_in_ranges_from_the_fermi_level": {"−1.5 to 0 eV": 0.62, "−0.3 to 0 eV": 0.31, "0 to 0.3 eV": 0.29, "0 to 1.5 eV": 0.47}, "shares_at_the_fermi_level_percent": {"Fe 3d": 56, "Sb 5p": 28, "Rh 4d": 8, "Sb 5s": 3, "the rest": 5}, "states_at_the_fermi_level_per_eV_per_atom_of_its_element": {"Fe 3d": 1.52, "Rh 4d": 0.21, "Sb 5s": 0.02, "Sb 5p": 0.19}}, "structure": {"cell": {"a": 6.57, "b": 6.674, "c": 6.688, "alpha": 62.6, "beta": 89.82, "gamma": 89.92}, "sites": [["Fe", "2i", 0.0008, 0.2514, 0.2372], ["Rh", "2i", 0.5, 0.275, 0.7221], ["Sb", "2i", 0.1371, 0.1563, 0.6388], ["Sb", "2i", 0.1378, 0.6446, 0.1608], ["Sb", "2i", 0.3566, 0.6633, 0.6666], ["Sb", "2i", 0.3601, 0.145, 0.1409]], "relaxed_in": "r²SCAN", "starting_structure": "a calculated one, made by putting other elements into a structure from the Materials Project or the Crystallography Open Database and relaxing it with the learned potential PET-OMat"}, "ground_state": {"method": "r²SCAN", "program": "our DFT code", "energy_above_hull_meV_per_atom": 90, "magnetic_order": "antiferromagnetic"}, "notes_on_the_results": {"notes": ["Within 1.5 eV of the Fermi level the density of states, per eV and atom and averaged over about 0.1 eV, is highest (0.98) at the lower end of that range. Within 1.5 eV of the Fermi level it is lowest (0.17) at +0.25 eV.", "The remaining notes are on the crystal's structure and ground state.", "The crystal's relaxation began in space group P2/m with 6 atoms in the primitive cell, and didn't keep that symmetry."]}, "run_times": {"this_property": ["Our DFT code, r²SCAN single point with density of states (24 atoms, 96 k-points, 704-point k-mesh for the density of states, spin-polarised): 11 min on 16 vCPUs (Intel Xeon)."]}}